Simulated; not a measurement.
{"formula": "Sc4AgAu2Zn", "space_group": "R-3m", "property": "orbital make-up of the electronic states", "method": {"name": "r²SCAN, with Löwdin's projections of the states", "program": "our DFT code", "known_error": "In our tests on 61 crystals, our DFT code and VASP agreed within 0.05 eV on a centre and 1 point on a share nine times in ten, but another choice of orbitals often changes a share by 10 to 60% of itself, and typically moves a centre by 0.1 eV, or by 0.3 for an early metal's d and 0.7 for a metal's p."}, "notes": ["Our DFT code projects the states on free atoms' orbitals, made orthogonal by Löwdin's method, and our own script averages over energy, so counts and shares are approximate.", "A shell's centre is the mean energy of the middle 80% of its filled states, over all its element's atoms, and its marks are the means around their 10% and 90% points. Its count includes its share of the bonds, so a formally empty shell has one too.", "In our tests against measurement (in arXiv:1505.05245 and arXiv:2007.11150), r²SCAN put the d states of Zn and Cd 1.6 to 3.2 eV too high.", "Energies are from the Fermi level, and states are counted down to −12 eV, or −17 for Sc 3d and Zn 3d. A shell may have gaps between its marks, so its centre is a mean and needn't be a level. Weight in a distant band can pull a mark far out, and the centre too.", "Densities of states are of both spins, and are converged to about 5%, except beside narrow peaks and in dips. Those at the Fermi level are averaged over about 0.1 eV, so beside a steep edge they take in its tail.", "The rest of the states lies in shells that aren't named, such as most elements' outer s, or in no orbital, as between the atoms. Most metals' empty p shells aren't projected on, so their neighbours' counts and shares take in part of that weight.", "The d shell of Sc is wide enough to take in part of the neighbours' states, so its weight in the filled states and at the Fermi level can be too high.", "These states are calculated without spin–orbit coupling, which would split Au 5d."], "values": {"filled_shells": {"Sc 3d": {"electrons_per_atom": 1.9, "centre_eV": -2.09, "lower_mark_eV": -5.6, "upper_mark_eV": -0.3}, "Ag 4d": {"electrons_per_atom": 9.7, "centre_eV": -5.47, "lower_mark_eV": -6.0, "upper_mark_eV": -4.6}, "Au 5d": {"electrons_per_atom": 9.6, "centre_eV": -5.24, "lower_mark_eV": -5.8, "upper_mark_eV": -4.5}, "Zn 3d": {"electrons_per_atom": 9.9, "centre_eV": -7.41, "lower_mark_eV": -7.5, "upper_mark_eV": -7.3}}, "states_at_the_fermi_level_per_eV_per_atom": 0.62, "mean_states_per_eV_per_atom_in_ranges_from_the_fermi_level": {"−1.5 to 0 eV": 0.6, "−0.3 to 0 eV": 0.58, "0 to 0.3 eV": 0.72, "0 to 1.5 eV": 1.09}, "shares_at_the_fermi_level_percent": {"Sc 3d": 66, "Au 5d": 4, "Ag 4d": 1, "the rest": 29}, "states_at_the_fermi_level_per_eV_per_atom_of_its_element": {"Sc 3d": 0.82, "Ag 4d": 0.055, "Au 5d": 0.095, "Zn 3d": 0.012}}, "structure": {"cell": {"a": 4.772, "c": 23.418}, "sites": [["Sc", "6c", 0, 0, 0.126], ["Sc", "6c", 0, 0, 0.3762], ["Ag", "3a", 0, 0, 0], ["Au", "6c", 0, 0, 0.2483], ["Zn", "3b", 0, 0, 0.5]], "relaxed_in": "r²SCAN", "starting_structure": "a calculated one from the Alexandria database"}, "ground_state": {"method": "r²SCAN", "program": "our DFT code", "energy_above_hull_meV_per_atom": 13, "magnetic_order": "none"}, "notes_on_the_results": {"notes": ["Within 1.5 eV of the Fermi level the density of states, per eV and atom and averaged over about 0.1 eV, is highest (2.01) at +0.60 eV. It stays above half of that from +0.43 to +0.72 eV. Within 1.5 eV of the Fermi level it is lowest (0.43) at +0.85 eV."]}, "run_times": {"this_property": ["Our DFT code, r²SCAN single point with density of states (8 atoms, 9×9×9 k-mesh, 16×16×16 k-mesh for the density of states): 23 s on 16 vCPUs (AMD EPYC)."]}}